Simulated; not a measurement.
{"formula": "Nb3Ir", "space_group": "Pm-3n", "property": "sound speeds, the Debye temperature, and rough estimates of the thermal conductivity", "method": {"name": "Christoffel's equation for sound, starting from the crystal as relaxed in PBE+D3", "program": "dft", "run_in": "PBE+D3", "by_quantity": ["Debye temperature, longitudinal speed of sound, transverse speed of sound: PBE+D3, from the elastic constants"], "in_general": "The elastic constants, from strained cells in the ground state's own method, give the speeds and the Debye temperature. Cahill's model gives the conductivity of a glass, and Slack's formula a rough one for the crystal, with no scattering calculated and the anharmonicity guessed from Poisson's ratio. In our test on 51 measured crystals, with r²SCAN's elastic constants, Slack's was typically off by a factor of 2.6, either way. The ground state's own program gives the stresses. Our own scripts fit the elastic constants to them, and apply the published formulas."}, "structure": {"cell": {"a": 5.109}, "sites": [["Nb", "6c", 0.25, 0, 0.5], ["Ir", "2a", 0, 0, 0]], "relaxed_in": "PBE+D3", "starting_structure": "a measured one from the Crystallography Open Database"}, "values": {"longitudinal_sound_speed_of_a_polycrystal_in_km/s": 5.74, "shear_sound_speed_of_a_polycrystal_in_km/s": 3.08, "Debye_mean_of_the_sound_speeds_in_km/s": 3.4, "highest_sound_speed_in_any_direction_in_km/s": 6.26, "lowest_sound_speed_in_any_direction_in_km/s": 2.68, "acoustic_impedance_of_a_polycrystal_in_MRayl": 67.3, "Debye_temperature_from_the_elastic_constants_in_K": 396, "least_lattice_thermal_conductivity_at_300_K_by_Cahill's_model_in_W/(m_K)": 0.9, "lattice_thermal_conductivity_at_300_K_by_Slack's_formula_in_W/(m_K)": null}, "notes_on_the_results": {"notes": ["Sound, from the elastic constants by the DFT code's PBE+D3: in a polycrystal 5.74 km/s lengthwise and 3.08 in shear, from a bulk modulus of 238 GPa, a shear modulus of 111 GPa and a density of 11.73 g/cm³. Its acoustic impedance is 67.3 MRayl.", "The three waves' speeds in km/s are 6.26, 2.68 and 2.68 along a. Over all directions they range from 2.68 to 6.26.", "Debye temperature: 396 K, from a mean speed of 3.40 km/s, which is over the single crystal's directions and weights the slowest waves most.", "Cahill's model gives 0.90 W/(m K) at 300 K for the conductivity that its lattice would have as a glass, which is roughly the least that it could have.", "In PBE+D3 it is a metal, whose electrons carry and scatter heat, so Slack's estimate is left out."]}, "run_times": {"this_calculation": ["PBE+D3 relaxation in a fixed cell for the elastic constants, 2 runs (8 atoms, 13×13×13 k-mesh): 13 s (3 steps) and 21 s (4 steps) on 16 vCPUs (AMD EPYC)."]}}